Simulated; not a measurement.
{"formula": "CsPrP4O12", "space_group": "P2_1", "property": "effective masses", "method": {"name": "r²SCAN without spin–orbit coupling or phonons, as the bare bands' conductivity masses, averaged over each edge's carriers at 300 K", "program": "Our DFT code and BoltzTraP2 26.3.1"}, "notes": ["A carrier's mass is the harmonic mean over directions.", "The distance to the next band is the least at one k-point, among the states within 0.1 eV of the edge.", "Real 4f levels, which are left out, can lie within the gap, and then take the place of a band edge.", "Values are capped at 50 mₑ. A heavier mass is only rough, and the interpolation's noise can make it far too light.", "Coordinates of k are in the reciprocal axes of the conventional cell.", "The remaining notes are on the crystal's structure and ground state.", "A real form can lie above another if it is made at high pressure or temperature. DFT can also misrank two forms, as r²SCAN puts rutile above anatase, and hcp Co above bcc.", "Pr is calculated as trivalent, with its 4f electrons held in the core, so their moment and levels are left out. Its PAW file is pslibrary's, regenerated with an added f projector that was set by agreement with VASP.", "Pr's filled 4f level can really lie above the anions' bands, and narrow the gap greatly.", "The gap in r²SCAN is usually too narrow, unless a real 4f level lies inside it."], "caution": "Some of these results are doubtful; see the notes after them.", "values": {"electron_mass_mₑ": 0.58, "electron_masses_by_direction_mₑ": {"at 16° from [101]": 0.57, "at 4° from [10−1]": 0.58, "along b": 0.59}, "electron_density_of_states_mass_mₑ": 0.57, "effective_density_of_conduction_states_at_300_K_per_cm3": 1.1e+19, "conduction_bottom_at": "Γ", "distance_to_the_next_conduction_band_eV": 0.61, "hole_mass_mₑ": 20, "hole_masses_by_direction_mₑ": {"along b": 10, "at 3° from a": 22, "at 3° from the normal to the ab plane": "over 50"}, "hole_density_of_states_mass_mₑ": 22, "effective_density_of_valence_states_at_300_K_per_cm3": 2.5e+21, "valence_top_at": "zone-boundary point k = (0.5, 0, 0)", "distance_to_the_next_valence_band_eV": 0.0}, "structure": {"cell": {"a": 7.201, "b": 9.274, "c": 8.862, "beta": 99.48}, "sites": [["Cs", "2a", 0.1706, 0.0057, 0.1759], ["Pr", "2a", 0.2986, 0.8412, 0.6974], ["P", "2a", 0.1459, 0.4676, 0.5436], ["P", "2a", 0.1939, 0.4141, 0.2277], ["P", "2a", 0.4163, 0.6147, 0.0708], ["P", "2a", 0.4398, 0.2331, 0.6265], ["O", "2a", 0.0069, 0.87, 0.8159], ["O", "2a", 0.0391, 0.8936, 0.4906], ["O", "2a", 0.1584, 0.6037, 0.6323], ["O", "2a", 0.2259, 0.4984, 0.3882], ["O", "2a", 0.2269, 0.5414, 0.113], ["O", "2a", 0.2912, 0.3583, 0.6395], ["O", "2a", 0.3451, 0.3038, 0.2331], ["O", "2a", 0.3468, 0.0909, 0.5941], ["O", "2a", 0.358, 0.6864, 0.9221], ["O", "2a", 0.4227, 0.7865, 0.4682], ["O", "2a", 0.4253, 0.0094, 0.9096], ["O", "2a", 0.4549, 0.7389, 0.1979]], "relaxed_in": "r²SCAN", "starting_structure": "a measured one from the Crystallography Open Database"}, "ground_state": {"method": "r²SCAN", "program": "our DFT code", "energy_above_hull_meV_per_atom": 6, "magnetic_order_without_4f_moments": "none"}, "notes_on_the_results": {"notes": ["Holes, whose edge lies at the zone-boundary point k = (0.5, 0, 0): 10.1 mₑ along b, 22.2 at 3° from a and 250 at 3° from the normal to the ab plane, with a harmonic mean of 20.3. Their density-of-states mass, with all bands and valleys, is 21.8 mₑ. At the edge's own wavevector, the next band lies 0.01 eV lower. Among the states within 0.1 eV of the edge, that vertical distance falls to zero.", "The remaining notes are on the crystal's structure and ground state.", "The crystal lies 6 meV per atom above another structure of this formula, a measured one (COD 2213298) in space group P2_1/c."], "on_the_method": {"known_error": "We have no test on bands as narrow as its holes', whose masses depend strongly on the functional, and whose real carriers often hop as small polarons."}}, "run_times": {"this_property": ["Our DFT code, r²SCAN single point with band energies, 5 runs (36 atoms, 20 k-points): from 33 s (bands at 32 k-points) to 3.4 min (bands at 320 k-points) on 16 vCPUs (AMD EPYC), summing to 9.3 min.", "Our DFT code, r²SCAN single point with band energies (36 atoms, 20 k-points, bands at 1 k-point): 37 s on 4 vCPUs (AMD EPYC).", "BoltzTraP2, band interpolation and Boltzmann transport (36 atoms, 7 bands, 476 irreducible k-points): 4 s on 4 vCPUs (AMD EPYC).", "Together these used 2.5 vCPU-hours."]}}